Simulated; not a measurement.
{"formula": "KTlFe2I8", "space_group": "C2/m", "property": "orbital make-up of the electronic states", "method": {"name": "r²SCAN+U+rVV10 (U = 2.5 eV on Fe), with Löwdin's projections of the states", "program": "our DFT code", "known_error": "In our tests on eleven compounds of Cr to Ni, VASP's U, which acts on other orbitals than our DFT code's, gave the d states 1 to 9 points more of the valence edge, in one made the lowest empty state another band's, and moved the d states' centre up by up to 0.4 eV and the anion's p down by up to 0.6 in the five where those were compared, while another choice of orbitals often changes a share by 10 to 60% of itself."}, "notes": ["Our DFT code projects the states on free atoms' orbitals, made orthogonal by Löwdin's method, and our own script averages over energy, so counts and shares are approximate.", "A shell's centre is the mean energy of the middle 80% of its filled states, over all its element's atoms, and its marks are the means around their 10% and 90% points. Its count includes its share of the bonds, so a formally empty shell has one too.", "Energies are from the valence-band top, and states are counted down to −12 eV, or −17 for K 3p, Tl 6s, Tl 6p and I 5p. A shell may have gaps between its marks, so its centre is a mean and needn't be a level. Weight in a distant band can pull a mark far out, and the centre too.", "The U lowers the filled states of the shell that it acts on and raises the empty ones, so these figures depend on its size.", "The shares of the highest filled and the lowest empty state are means over any states that are degenerate with them. Those within 0.3 eV can differ, since a flatter band nearby can outweigh that state.", "The rest of the states lies in shells that aren't named, such as most elements' outer s, or in no orbital, as between the atoms. Most metals' empty p shells aren't projected on, so their neighbours' counts and shares take in part of that weight.", "These states are calculated without spin–orbit coupling, which would split I 5p and Tl 6p.", "The remaining notes are on the crystal's structure and ground state.", "In our tests on five chlorides and bromides, the gap in r²SCAN with a U was up to 1.5 eV too narrow.", "With spin–orbit coupling a gap in r²SCAN+U+rVV10 is usually too narrow, so it needn't be nearer the real one than the gap without.", "r²SCAN+U+rVV10 can choose the wrong magnetic order, or give one to a crystal that really has none."], "caution": "The crystal's structure or ground state is in some doubt; see the notes after the results.", "structure": {"cell": {"a": 12.707, "b": 9.512, "c": 8.775, "beta": 108.45}, "sites": [["K", "2a", 0, 0, 0], ["Tl", "2c", 0, 0, 0.5], ["Fe", "4i", 0.3692, 0, 0.1919], ["I", "4i", 0.2458, 0, 0.373], ["I", "4i", 0.2555, 0, 0.8959], ["I", "8j", 0.0034, 0.2899, 0.257]], "relaxed_in": "r²SCAN+U+rVV10 (U = 2.5 eV on Fe)", "starting_structure": "a calculated one from the Alexandria database"}, "values": {"filled_shells": {"K 3p": {"electrons_per_atom": 6.0, "centre_eV": -13.0, "lower_mark_eV": -13.0, "upper_mark_eV": -12.9}, "Tl 6s": {"electrons_per_atom": 2.0, "centre_eV": -4.28, "lower_mark_eV": -5.1, "upper_mark_eV": -1.1}, "Tl 6p": {"electrons_per_atom": 0.9, "centre_eV": null, "lower_mark_eV": null, "upper_mark_eV": -0.8}, "Fe 3d": {"electrons_per_atom": 6.1, "centre_eV": -5.49, "lower_mark_eV": -6.2, "upper_mark_eV": -1.4}, "I 5p": {"electrons_per_atom": 5.4, "centre_eV": -1.39, "lower_mark_eV": -3.0, "upper_mark_eV": -0.3}}, "shares_within_0.3_eV_of_the_valence_band_top_percent": {"I 5p": 94, "Fe 3d": 3, "Tl 6s": 2, "the rest": 1}, "shares_within_0.3_eV_of_the_conduction_band_bottom_percent": {"Fe 3d": 66, "I 5p": 28, "Tl 6p": 2, "the rest": 4}, "shares_of_the_highest_filled_state_percent": {"I 5p": 95, "Fe 3d": 4, "the rest": 1}, "shares_of_the_lowest_empty_state_percent": {"Fe 3d": 66, "I 5p": 25, "Tl 6p": 4, "the rest": 5}}, "ground_state": {"method": "r²SCAN+U+rVV10", "program": "our DFT code", "energy_above_hull_meV_per_atom": 96, "magnetic_order": "antiferromagnetic"}, "notes_on_the_results": {"notes": ["Part of Tl 6p lies far down, among the s bands, which pull its lower mark down to −11.9 eV, and can pull its centre too, which comes out at −3.96 eV, so neither is given as a value.", "The highest energy at which K 3p holds most of the states is −12.96 eV, and the next band begins 0.65 eV above that.", "The remaining notes are on the crystal's structure and ground state.", "The crystal's relaxation began in space group P-3m1 with 12 atoms in the primitive cell, and didn't keep that symmetry.", "The ground state's band edges weren't searched for again with spin–orbit coupling, so its gap with that may be too wide."]}, "run_times": {"this_property": ["Our DFT code, r²SCAN+U+rVV10 single point with density of states (24 atoms, 3×3×3 k-mesh, 245-point k-mesh for the density of states, spin-polarised): 6.8 min on 16 vCPUs (Intel Xeon)."]}}